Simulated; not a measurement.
{"formula": "FeC3O3Se", "space_group": "P-1", "property": "electric field gradients and quadrupole couplings", "method": {"name": "r²SCAN+rVV10", "program": "dft", "known_error": "In our tests on 74 crystals, 83 quadrupole couplings of various elements lay typically 10% from the measured ones, and within 25% four times in five, though small ones can be far off."}, "notes": ["The gradients are for atoms at rest. Vzz is the tensor's principal value of largest size. A coupling is the size of eQVzz/h, for the isotope's tabulated quadrupole moment Q (Stone, IAEA, INDC(NDS)-0833, 2021). A site's number counts its element's sites in the structure's order.", "The remaining notes are on the crystal's structure and ground state.", "In a crystal of molecules, the gap in r²SCAN+rVV10 was typically 35 to 45% narrower than by G₀W₀ in our tests."], "caution": "Some of these results are doubtful; see the notes after them.", "structure": {"cell": {"a": 6.408, "b": 7.492, "c": 11.626, "alpha": 85.58, "beta": 74.52, "gamma": 77.53}, "sites": [["Fe", "2i", 0.135, 0.0032, 0.2306], ["Fe", "2i", 0.2942, 0.668, 0.2719], ["C", "2i", 0.0456, 0.5927, 0.3325], ["C", "2i", 0.092, 0.21, 0.1488], ["C", "2i", 0.1379, 0.0201, 0.7046], ["C", "2i", 0.163, 0.0979, 0.3575], ["C", "2i", 0.3453, 0.7009, 0.4096], ["C", "2i", 0.467, 0.4518, 0.2388], ["O", "2i", 0.0607, 0.3482, 0.0995], ["O", "2i", 0.116, 0.4591, 0.6313], ["O", "2i", 0.1775, 0.1634, 0.4403], ["O", "2i", 0.3157, 0.0388, 0.6625], ["O", "2i", 0.3782, 0.7223, 0.4991], ["O", "2i", 0.4249, 0.691, 0.7825], ["Se", "2i", 0.2347, 0.774, 0.0828], ["Se", "2i", 0.5059, 0.8634, 0.147]], "relaxed_in": "r²SCAN+rVV10", "starting_structure": "a measured one from the Crystallography Open Database"}, "values": {"sites": {"Fe1": {"Vzz_1e21_V_per_m2": -5.99, "asymmetry": 0.81}, "Fe2": {"Vzz_1e21_V_per_m2": -5.25, "asymmetry": 0.91}, "C1": {"Vzz_1e21_V_per_m2": -6.55, "asymmetry": 0.07}, "C2": {"Vzz_1e21_V_per_m2": -6.65, "asymmetry": 0.02}, "C3": {"Vzz_1e21_V_per_m2": -6.51, "asymmetry": 0.08}, "C4": {"Vzz_1e21_V_per_m2": -6.52, "asymmetry": 0.05}, "C5": {"Vzz_1e21_V_per_m2": -6.6, "asymmetry": 0.04}, "C6": {"Vzz_1e21_V_per_m2": -6.64, "asymmetry": 0.01}, "O1": {"Vzz_1e21_V_per_m2": -1.23, "asymmetry": 0.42, "Vzz_axis": "towards a neighbouring C", "isotope": "17O", "quadrupole_coupling_size_MHz": 0.761, "highest_NQR_line_MHz": 0.221}, "O2": {"Vzz_1e21_V_per_m2": 1.28, "asymmetry": 0.79, "Vzz_axis": "at 88° to its shortest bond (to C)", "isotope": "17O", "quadrupole_coupling_size_MHz": 0.795, "highest_NQR_line_MHz": 0.218}, "O3": {"Vzz_1e21_V_per_m2": -1.12, "asymmetry": 0.82, "Vzz_axis": "towards a neighbouring C", "isotope": "17O", "quadrupole_coupling_size_MHz": 0.693, "highest_NQR_line_MHz": 0.189}, "O4": {"Vzz_1e21_V_per_m2": 1.55, "asymmetry": 0.14, "Vzz_axis": "at 85° to its shortest bond (to C)", "isotope": "17O", "quadrupole_coupling_size_MHz": 0.957, "highest_NQR_line_MHz": 0.286}, "O5": {"Vzz_1e21_V_per_m2": -1.32, "asymmetry": 0.58, "Vzz_axis": "towards a neighbouring C", "isotope": "17O", "quadrupole_coupling_size_MHz": 0.819, "highest_NQR_line_MHz": 0.232}, "O6": {"Vzz_1e21_V_per_m2": -1.32, "asymmetry": 0.21, "Vzz_axis": "towards a neighbouring C", "isotope": "17O", "quadrupole_coupling_size_MHz": 0.815, "highest_NQR_line_MHz": 0.242}, "Se1": {"Vzz_1e21_V_per_m2": 36.0, "asymmetry": 0.03}, "Se2": {"Vzz_1e21_V_per_m2": 40.0, "asymmetry": 0.04}}}, "ground_state": {"method": "r²SCAN+rVV10", "program": "dft", "energy_above_hull_meV_per_atom": 285, "magnetic_order": "none"}, "notes_on_the_results": {"notes": ["By Löwdin's projections, O4's p orbital along the axis of Vzz holds 1.48 electrons, and the two across it 1.54 each on average; O5's p orbital along the axis of Vzz holds 1.57 electrons, and the two across it 1.48 each on average; O6's p orbital along the axis of Vzz holds 1.57 electrons, and the two across it 1.49 each on average. These counts move charge from anions to cations, so they compare only between sites with like neighbours, and to about 0.03 electron. In our tests an imbalance of under 0.2 electron followed the gradient poorly.", "Where the asymmetry is near 1, Vzz's sign and axis say little.", "The remaining notes are on the crystal's structure and ground state.", "Its volume ends 7% smaller than in the measured structure from which it began. The calculation leaves out thermal and zero-point expansion."]}, "run_times": {"this_property": ["r²SCAN+rVV10 single point with electric field gradients (32 atoms, 90 k-points): 17 s on 16 vCPUs (AMD EPYC).", "r²SCAN+rVV10 single point (32 atoms, 90 k-points): 68 s on 16 vCPUs (Intel Xeon).", "Together these used 23 vCPU-minutes."]}}